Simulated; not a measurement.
{"formula": "C8H2Cu2N12O", "space_group": "C2/c", "property": "refractive index and optical absorption", "method": {"name": "r²SCAN+rVV10 by independent particles, moved to HSE06's gap, without excitons, local fields, phonons or spin–orbit coupling", "program": "dft", "known_error": "We have no test on magnets, and in our tests on 54 other crystals with direct gaps over 1.2 eV, it missed the refractive index measured below the gap by 3% on average."}, "notes": ["The onsets share the error of HSE06's gap. In our tests on nine magnetic oxides of copper, HSE06's gap was always wider than the measured one, by 1.4 eV on average.", "Coordinates of k are in the reciprocal axes of the conventional cell.", "The remaining notes are on the crystal's structure and ground state.", "Without a U, the gap in r²SCAN+rVV10 of a compound with moments on an open d shell can be several times too narrow.", "r²SCAN+rVV10 can choose the wrong magnetic order, or give one to a crystal that really has none."], "caution": "Some of these results are doubtful; see the notes after them.", "values": {"refractive_index_at_long_wavelengths": 1.76, "electronic_permittivity": 3.11, "refractive_index_at_589_nm": 1.8, "refractive_index_at_589_nm_by_polarisation": {"along b": 1.66, "nearly perpendicular to the ab plane": 1.81, "at 8° from a": 1.91}, "birefringence_at_long_wavelengths": 0.228, "birefringence_at_589_nm": 0.251, "abbe_number": 30, "onset_of_direct_absorption_at_1_per_μm_eV": 4.2, "onset_above_band_gap_eV": 0.74, "onset_of_direct_absorption_at_10_per_μm_eV": 4.43, "direct_absorption_at_589_nm_per_μm": 0, "efficiency_of_an_ideal_solar_cell_0.5_μm_thick_by_direct_absorption_percent": 0.3}, "structure": {"cell": {"a": 21.516, "b": 6.778, "c": 8.756, "beta": 99.92}, "sites": [["Cu", "4a", 0, 0, 0], ["Cu", "4c", 0.25, 0.25, 0], ["C", "8f", 0.0602, 0.3703, 0.1703], ["C", "8f", 0.1306, 0.4531, 0.8487], ["C", "8f", 0.1342, 0.0918, 0.4602], ["C", "8f", 0.2076, 0.1512, 0.3053], ["O", "4e", 0, 0.8665, 0.25], ["N", "8f", 0.0372, 0.2452, 0.0887], ["N", "8f", 0.0784, 0.4786, 0.7552], ["N", "8f", 0.0873, 0.1058, 0.5101], ["N", "8f", 0.1741, 0.4112, 0.9421], ["N", "8f", 0.1882, 0.0641, 0.4193], ["N", "8f", 0.2313, 0.2215, 0.2083], ["H", "8f", 0.0349, 0.2252, 0.7502]], "relaxed_in": "r²SCAN+rVV10", "starting_structure": "a measured one from the Crystallography Open Database"}, "ground_state": {"method": "r²SCAN+rVV10", "program": "dft", "energy_above_hull_meV_per_atom": 391, "magnetic_order": "ferromagnetic", "kind_of_order_is_decided_in_this_method": false}, "notes_on_the_results": {"notes": ["Every transition is moved up by 2.57 eV, which makes the least direct gap 3.63 eV, as in HSE06. The band gap in HSE06 is 3.46 eV, and without a phonon or the flip of a spin nothing is absorbed between the two.", "The transition across r²SCAN+rVV10's least direct gap, at the zone-boundary point k = (0.5, 0.5, 0), is forbidden or nearly so: its Kane energy 2|p|²/m is under 0.01 eV. No transition at that point up to 3.0 eV higher has a mean Kane energy of 1 eV.", "Direct absorption that is under 1 per μm, but can still matter in a thick piece, begins at the least direct gap of 3.63 eV.", "Some polarisation reaches 1 per μm at 3.73 eV, and at 4.23 eV all of them do, a spread of 0.50 eV. The first polarisation lies at 13° from a and the last along b, 90° apart. In between, the strongest absorption falls back to 1.0 per μm, at 3.98 eV.", "Up to 11 eV, the mean ε₂, smoothed by 0.1 eV, has peaks of 2.1 at 4.8 eV and 6.2 at 8.5 eV.", "The shift exceeds the gap that it corrects, so the strength of the absorption near the edge is uncertain. Where that absorption is strong, the index is uncertain too, even at long wavelengths. In a magnet one shift for all transitions is crude, and those within an ion's own shell, which colour many such crystals, are missing. Local fields, which are strong in a molecule or a molecular ion, would lower the index most along its bonds, and can halve the birefringence, though they hardly changed a carbonate's.", "The remaining notes are on the crystal's structure and ground state.", "The magnetic order is undecided, since the lowest states are too close to rank with confidence.", "The gap depends on the order: in r²SCAN+rVV10 and on the same k-points, another state, with opposed spins and no net moment, has a gap that is 0.18 eV wider."]}, "run_times": {"this_property": ["HSE06 single point with band energies (50 atoms, 15 k-points, bands at 6 k-points, spin-polarised): 59 s on 32 vCPUs (AMD EPYC).", "r²SCAN+rVV10 single point with independent-particle optics (50 atoms, 72 k-points, 36-point k-mesh for the optics, 279 bands, k·p interpolation between the k-points, spin-polarised): 2.1 min on 16 vCPUs (AMD EPYC).", "r²SCAN+rVV10 single point with independent-particle optics (50 atoms, 72 k-points, 1 k-point for the optics, 63 empty bands, spin-polarised): 1.9 min on 16 vCPUs (AMD EPYC).", "Together these used 95 vCPU-minutes."]}}